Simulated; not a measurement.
{"formula": "ZrTiC", "space_group": "C2/m", "property": "Bader charges", "method": {"name": "r²SCAN, with Bader's analysis of the density", "program": "our DFT code", "known_error": "In our tests on over 100 crystals, our DFT code's and VASP's mean charges of an element differed by 0.01 e in the median, and by about 0.3 e at most, in perchlorates, where our DFT code's match a calculation with all the electrons."}, "notes": ["A Bader charge is not an oxidation state: in a salt it's usually smaller, and in an alloy it also counts how the atoms share the space.", "Our own script averages the atoms' charges, and gives any maximum of the density on a bond between two like atoms of a non-metal or metalloid to those atoms.", "Electrons between the atoms, as in an electride, count as an atom's unless the density has a maximum there."], "values": {"mean_charges_e": {"Zr": 1.18, "Ti": 1.08, "C": -2.26}, "mean_basin_volumes_Å3": {"Zr": 17.4, "Ti": 13.6, "C": 14.7}}, "structure": {"cell": {"a": 10.421, "b": 3.22, "c": 5.555, "beta": 101.15}, "sites": [["Zr", "4i", 0.1264, 0, 0.3657], ["Ti", "4i", 0.3596, 0, 0.1176], ["C", "4i", 0.2445, 0, 0.7587]], "relaxed_in": "r²SCAN", "starting_structure": "a calculated one from the Alexandria database"}, "ground_state": {"method": "r²SCAN", "program": "our DFT code", "energy_above_hull_meV_per_atom": 49, "magnetic_order": "none"}, "run_times": {"this_property": ["Our DFT code, r²SCAN single point with Bader charges (6 atoms, 1,024 k-points): 26 s on 4 vCPUs (AMD EPYC)."]}}